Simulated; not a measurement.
{"formula": "Sr2VN3", "space_group": "C2/c", "property": "phonon spectrum", "method": {"name": "harmonic phonons by finite displacements in r²SCAN", "program": "The DFT code for the forces and phonopy 4.13 for the interpolation, with our own scripts for the force constants and sums", "known_error": "In our tests of r²SCAN on insulators without moments, the highest optical frequency at Γ, without any longitudinal shift, was typically 1.3% from the measured one (91 crystals) and the entropy at 298 K 1.2% (62), with nine in ten within about 6 and 4%, but one soft polar mode was 30% too low."}, "notes": ["The force constants are from frozen waves at 6 distinct wavevectors, on a superlattice that is at least 11 Å across.", "The LO–TO splitting is from Born charges and ε∞ found by perturbation theory with r²SCAN.", "The optical frequencies at Γ are without the shift of the longitudinal modes.", "The sums over the modes are given whether or not the crystal survives to each temperature, and leave out anharmonicity and thermal expansion.", "An instability between the calculated wavevectors could be missed, as could a weak one to a uniform strain.", "The Debye temperature is that of a Debye spectrum with the same mean frequency, and can lie far from the usual one, which rests on the sound waves.", "The dispersion's lines are in the reciprocal axes of the conventional cell, and run from Γ up to the wave that doubles the primitive cell. A point with * is interpolated, which is least sure for the lowest branches, and can make a real mode imaginary. At ζ = 0 the longitudinal modes have their shift for that direction.", "Wavevectors q are in the reciprocal axes of the conventional cell. After ≡ comes the shortest equivalent one.", "The remaining notes are on the crystal's structure and ground state.", "The gap in r²SCAN is typically 20 to 30% too narrow, by our tests."], "structure": {"cell": {"a": 5.703, "b": 10.987, "c": 12.296, "beta": 90.75}, "sites": [["Sr", "8f", 0.2456, 0.1109, 0.4228], ["Sr", "8f", 0.2464, 0.1973, 0.8539], ["V", "8f", 0.2449, 0.4978, 0.3359], ["N", "4e", 0, 0.0237, 0.25], ["N", "4e", 0, 0.5516, 0.25], ["N", "8f", 0.2239, 0.3399, 0.3666], ["N", "8f", 0.2394, 0.0894, 0.0467]], "relaxed_in": "r²SCAN", "starting_structure": "a calculated one from the Materials Project"}, "values": {"has_imaginary_modes": false, "highest_frequency_cm-1": 964, "optical_frequencies_at_gamma_cm-1": [57, 60, 63, 76, 87, 94, 96, 105, 106, 108, 112, 125, 126, 131, 135, 139, 140, 151, 159, 159, 160, 162, 163, 166, 169, 184, 196, 206, 219, 225, 227, 233, 237, 258, 269, 269, 275, 287, 297, 344, 345, 357, 358, 381, 384, 386, 406, 408, 423, 425, 426, 460, 467, 497, 499, 529, 531, 714, 714, 721, 724, 736, 746, 749, 820, 836, 850, 946, 961], "highest_longitudinal_frequency_at_gamma_cm-1": 964, "frequencies_at_zone_boundary_cm-1": {"q = (0, 0, 1/2)": [36, 36, 43, 43, 65, 65, 86, 86, 92, 92, 104, 104, 110, 110, 121, 121, 132, 132, 146, 146, 149, 149, 150, 150, 159, 159, 175, 175, 190, 190, 213, 213, 241, 241, 252, 252, 257, 257, 282, 282, 285, 285, 349, 349, 353, 353, 382, 382, 399, 399, 414, 414, 431, 431, 461, 461, 499, 499, 530, 530, 714, 714, 731, 731, 739, 739, 828, 828, 848, 848, 961, 961], "q = (1, 0, 0) ≡ (0, 1, 0)": [52, 62, 73, 81, 81, 82, 91, 98, 105, 106, 110, 117, 123, 128, 129, 131, 138, 138, 140, 140, 141, 156, 162, 166, 168, 169, 169, 175, 182, 186, 206, 215, 220, 226, 236, 244, 249, 254, 263, 270, 279, 292, 335, 336, 349, 355, 365, 368, 386, 414, 420, 422, 426, 428, 461, 466, 484, 506, 524, 538, 715, 715, 724, 732, 750, 766, 798, 826, 850, 852, 946, 954], "q = (1, 0, 1/2) ≡ (0, 1, 1/2)": [57, 57, 81, 81, 86, 86, 94, 94, 109, 109, 112, 112, 122, 122, 134, 134, 136, 136, 145, 145, 149, 149, 151, 151, 166, 166, 171, 171, 182, 182, 210, 210, 227, 227, 246, 246, 260, 260, 268, 268, 274, 274, 339, 339, 348, 348, 366, 366, 402, 402, 417, 417, 432, 432, 462, 462, 497, 497, 531, 531, 715, 715, 729, 729, 758, 758, 814, 814, 850, 850, 951, 951], "q = (1/2, 1/2, 1/2)": [64, 75, 78, 78, 90, 93, 98, 100, 104, 110, 111, 113, 117, 117, 127, 134, 140, 141, 142, 144, 150, 153, 158, 160, 176, 179, 180, 186, 200, 203, 204, 205, 252, 255, 258, 262, 299, 300, 300, 307, 308, 312, 312, 316, 340, 342, 346, 348, 402, 409, 412, 412, 430, 432, 438, 439, 512, 516, 531, 535, 719, 728, 739, 740, 751, 756, 778, 788, 904, 905, 932, 933], "q = (1/2, 1/2, 0)": [67, 74, 78, 79, 93, 95, 98, 99, 101, 102, 114, 114, 117, 121, 125, 130, 140, 140, 145, 145, 154, 154, 154, 159, 174, 176, 185, 186, 200, 201, 207, 212, 248, 249, 264, 265, 291, 293, 304, 306, 309, 309, 315, 324, 340, 340, 348, 353, 398, 402, 406, 409, 430, 433, 445, 448, 508, 519, 527, 538, 722, 724, 741, 741, 751, 753, 779, 789, 903, 906, 930, 935]}, "dispersion_cm-1": {"(ζ, 0, 0)": {"ζ = 0": [0, 0, 0, 57, 60, 63, 76, 87, 94, 105, 106, 106, 108, 112, 125, 126, 131, 139, 139, 151, 159, 159, 160, 162, 163, 166, 169, 184, 184, 196, 208, 219, 225, 227, 233, 237, 258, 269, 269, 275, 287, 297, 344, 345, 357, 358, 381, 386, 405, 406, 408, 423, 425, 426, 460, 467, 497, 499, 529, 531, 714, 719, 724, 736, 745, 749, 820, 836, 850, 869, 949, 961], "ζ = 1/2*": [67, 68, 74, 78, 83, 87, 101, 103, 105, 106, 115, 121, 123, 127, 131, 132, 135, 141, 143, 146, 147, 149, 155, 167, 168, 171, 181, 192, 199, 207, 208, 213, 243, 251, 256, 270, 291, 293, 303, 303, 306, 315, 315, 325, 338, 343, 346, 353, 395, 407, 411, 416, 421, 423, 443, 454, 506, 518, 531, 540, 719, 724, 744, 746, 752, 754, 776, 784, 901, 905, 932, 937], "ζ = 1": [52, 62, 73, 81, 81, 82, 91, 98, 105, 106, 110, 117, 123, 128, 129, 131, 138, 138, 140, 140, 141, 156, 162, 166, 168, 169, 169, 175, 182, 186, 206, 215, 220, 226, 236, 244, 249, 254, 263, 270, 279, 292, 335, 336, 349, 355, 365, 368, 386, 414, 420, 422, 426, 428, 461, 466, 484, 506, 524, 538, 715, 715, 724, 732, 750, 766, 798, 826, 850, 852, 946, 954]}, "(0, ζ, 0)": {"ζ = 0": [0, 0, 0, 58, 60, 63, 76, 87, 94, 96, 105, 106, 108, 112, 125, 128, 135, 139, 139, 141, 151, 159, 160, 160, 162, 163, 166, 169, 196, 206, 216, 219, 225, 227, 233, 237, 258, 269, 269, 287, 297, 298, 344, 345, 357, 361, 381, 384, 388, 407, 408, 423, 425, 426, 460, 467, 499, 499, 531, 533, 714, 714, 721, 724, 736, 746, 820, 836, 846, 861, 946, 961], "ζ = 1/2*": [33, 44, 64, 73, 76, 83, 87, 97, 99, 100, 102, 109, 113, 121, 126, 128, 133, 137, 138, 139, 141, 153, 155, 163, 165, 167, 169, 170, 194, 201, 206, 217, 223, 226, 234, 245, 254, 264, 265, 284, 288, 289, 338, 343, 354, 355, 373, 378, 385, 411, 415, 422, 424, 433, 462, 463, 491, 503, 526, 536, 713, 716, 722, 736, 737, 751, 811, 833, 846, 857, 946, 957], "ζ = 1": [52, 62, 73, 81, 81, 82, 91, 98, 105, 106, 110, 117, 123, 128, 129, 131, 138, 138, 140, 140, 141, 156, 162, 166, 168, 169, 169, 175, 182, 186, 206, 215, 220, 226, 236, 244, 249, 254, 263, 270, 279, 292, 335, 336, 349, 355, 365, 368, 386, 414, 420, 422, 426, 428, 461, 466, 484, 506, 524, 538, 715, 715, 724, 732, 750, 766, 798, 826, 850, 852, 946, 954]}, "(0, 0, ζ)": {"ζ = 0": [0, 0, 0, 57, 60, 63, 77, 87, 94, 97, 105, 106, 108, 112, 126, 130, 131, 135, 139, 139, 151, 159, 159, 160, 162, 163, 166, 169, 184, 196, 209, 219, 227, 233, 237, 258, 269, 269, 272, 275, 287, 297, 344, 345, 357, 358, 381, 384, 386, 406, 408, 425, 426, 432, 460, 467, 497, 499, 529, 531, 714, 716, 724, 732, 736, 749, 820, 836, 844, 850, 961, 961], "ζ = 1/4*": [19, 21, 44, 50, 63, 64, 66, 88, 95, 100, 104, 108, 111, 111, 119, 131, 131, 132, 139, 143, 146, 152, 157, 158, 160, 161, 168, 178, 184, 195, 210, 217, 231, 239, 242, 255, 263, 268, 274, 278, 285, 294, 346, 347, 356, 356, 380, 385, 390, 405, 409, 421, 428, 432, 460, 464, 498, 499, 530, 531, 714, 715, 727, 734, 734, 746, 822, 833, 846, 849, 961, 961], "ζ = 1/2": [36, 36, 43, 43, 65, 65, 86, 86, 92, 92, 104, 104, 110, 110, 121, 121, 132, 132, 146, 146, 149, 149, 150, 150, 159, 159, 175, 175, 190, 190, 213, 213, 241, 241, 252, 252, 257, 257, 282, 282, 285, 285, 349, 349, 353, 353, 382, 382, 399, 399, 414, 414, 431, 431, 461, 461, 499, 499, 530, 530, 714, 714, 731, 731, 739, 739, 828, 828, 848, 848, 961, 961]}}, "density_of_states": {"bin_width_cm-1": 50, "percent_of_modes": [1, 10, 19, 12, 7, 9, 7, 4, 10, 2, 5, 0, 0, 0, 7, 2, 2, 2, 3, 1]}, "mean_frequency_cm-1": 335, "mean_frequency_by_element_cm-1": {"Sr": 132, "V": 397, "N": 450}, "debye_temperature_of_the_mean_frequency_K": 643, "widest_gap_cm-1": 171, "branch_groups": [{"branches": 56, "range_cm-1": [0, 467], "kinetic_energy_percent": {"N": 44, "Sr": 43, "V": 14}}, {"branches": 4, "range_cm-1": [485, 542], "kinetic_energy_percent": {"V": 51, "N": 49}}, {"branches": 6, "range_cm-1": [713, 766], "kinetic_energy_percent": {"N": 74, "V": 26}}, {"branches": 2, "range_cm-1": [773, 836], "kinetic_energy_percent": {"N": 76, "V": 24}}, {"branches": 2, "range_cm-1": [844, 909], "kinetic_energy_percent": {"N": 89, "V": 11}}, {"branches": 2, "range_cm-1": [930, 964], "kinetic_energy_percent": {"N": 96}}], "zero_point_energy_meV_per_atom": 62.3, "vibrational_free_energy_meV_per_atom": {"50 K": 62, "100 K": 60, "200 K": 48, "298 K": 28, "600 K": -70, "1000 K": -255}, "vibrational_entropy_J_per_K_mol_atoms": {"50 K": 1.9, "100 K": 6.8, "200 K": 15.9, "298 K": 23.1, "600 K": 38.2, "1000 K": 50.3}, "isochoric_heat_capacity_J_per_K_mol_atoms": {"50 K": 4.3, "100 K": 10.0, "200 K": 16.3, "298 K": 19.5, "600 K": 23.1, "1000 K": 24.2}, "isochoric_specific_heat_at_298_K_J_per_g_K": 0.437, "mean_on_site_force_constant_N_per_m": {"Sr": 105, "V": 626, "N": 217}, "rms_displacement_along_one_axis_at_298_K_Å": {"Sr": 0.089, "V": 0.066, "N": 0.099}, "rms_displacement_along_one_axis_at_0_K_Å": {"Sr": 0.041, "V": 0.036, "N": 0.062}, "rms_displacement_by_axis_at_298_K_Å": {"Sr": {"a": 0.103, "b": 0.083, "c": 0.078}, "V": {"a": 0.066, "b": 0.069, "c": 0.061}, "N": {"a": 0.108, "b": 0.104, "c": 0.084}}}, "ground_state": {"method": "r²SCAN", "program": "dft", "energy_above_hull_meV_per_atom": 0, "magnetic_order": "none"}, "notes_on_the_results": {"notes": ["The zone's boundary is listed only where a wave doubles the cell. The softest mode there has 66% of its kinetic energy on Sr, 19% on N and 14% on V, and moves the atoms mostly along a. N moves furthest."]}, "run_times": {"this_property": ["r²SCAN single point, 170 runs: from 17 s (24 atoms, 64 k-points) to 92 s (48 atoms, 32 k-points) on 16 vCPUs, summing to 1.8 h.", "r²SCAN DFPT permittivity and Born charges with their ground state (24 atoms, 48 k-points, further k-points of its own for the field's response): 57 s on 16 vCPUs (AMD EPYC).", "phonopy, phonon spectrum and thermal properties from given force constants (24 atoms): 29 s on 4 vCPUs (Intel Xeon).", "phonopy, phonon density of states from given force constants (24 atoms): 10 s on 4 vCPUs (Intel Xeon).", "phonopy, phonon dispersion from given force constants (24 atoms): 2 s on 4 vCPUs (Intel Xeon).", "Together these used 29 vCPU-hours."]}}